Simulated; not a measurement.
{"conductor": "TiN (rock salt)", "space_group": "Fm-3m (225)", "shape": "a free-standing (100) film", "atoms_in_the_bare_cut's_repeat": "Ti3N3", "cover_on_the_upper_face": "N", "nominal_thickness_nm_at_r²SCAN's_lattice": 0.64, "series": ["The (100) films of TiN (rock salt), with N on the upper face", "Covers on the 0.64 nm (100) film of TiN (rock salt)"], "about": "The ballistic conductance counts the channels that are open along the current, with the atoms at rest. It's the most that this perfect periodic structure could pass, with ideal contacts, and isn't a resistivity: a real line conducts far less once it's longer than a mean free path, and roughness can scatter its surface's states most.", "method": "Plane-wave PAW DFT in VASP, in r²SCAN, PBEsol and RPBE, at 450 eV, with the datasets N and Ti_pv, about 13 Å of vacuum and no dipole correction. The structure is r²SCAN's, and in PBEsol and RPBE it's scaled evenly to that method's own bulk volume, without being relaxed again. The self-consistent run, which gives the work function, has a Gaussian smearing of 0.06 eV, and k-points that span 60 Å or more. In its fixed potential we took the bands and their slopes at 972 k-points in r²SCAN, on a mesh that is 3 times as fine near the Fermi level. Our own script then continued each level linearly across its cell of that mesh, found the chemical potential at 300 K, and averaged the number of open channels over the electrons' energies. The bulk's values are calculated likewise, along the same direction. The nominal thickness is that of a layer that holds the conductor's atoms at the bulk's mean volume for an atom. The adsorption energy is over the bare film and half of a molecule of N2, at 0 K and with no zero-point energy, so a negative one binds. 1 fΩ m² is 10⁻¹⁵ Ω m², and one quantum is 77.5 µS.", "structure_found_by": "It's a flat cut through the crystal. It keeps r²SCAN's bulk lattice along its plane, in the shortest repeat. PBEsol relaxed all its atoms, both as cut and from a shaken start with no symmetry. The shaken one ended no lower, to within 4 meV, so r²SCAN then relaxed the other. Longer repeats and other packings weren't searched, so it needn't be the lowest form, and a real film might reconstruct or break up. One N atom in each 2 of those repeats was then set on the upper face at 6 places in turn, and the whole film was shaken and relaxed in PBEsol. Those ended up to 2.20 eV apart, and r²SCAN relaxed the lowest, in any symmetry that it nearly had and that cost it no energy. Other coverages, other orders and starts beneath the face weren't tried. The cover has one atom in every 2 repeats of the bare film, or 5.6 per nm². It's perfectly ordered, so it changes the bands but scatters nothing. Its atoms lie 4.2 Å apart, in rows that are 4.2 Å apart and run at 45° to [011] and 0° to [001]. r²SCAN's relaxation has 0.1 eV of smearing, and k-points that span 40 Å or more. With those it also tried a start with parallel moments and one with mixed signs. No moment of 0.1 μB stayed that lowers the cell by 3 meV, so the final runs start with no spin.", "tests": "Our sums gave free electrons' exact conductance within 1% in one, two and three dimensions, but they can miscount at a node or a small gap, usually upwards, unless the mesh there is very fine. Several metals' bulk conductances are within about 1% of those that a second code, our DFT code, gave by another method, and CoSi's and CuAl2's within 3%. A finer mesh moved most tested bulks' by at most about 1%. In seven films, of Cu, Ru, Mo, NiAl, MoP, CoSi and NbAs, a cutoff of 600 eV, 5 Å more vacuum, denser k-points or a finer mesh for the bands moved r²SCAN's conductance by at most 1.1%, its excess energy by 0.4% and its work function by 0.03 eV (0.7%). ", "lab_check": "The conductance hasn't been checked against measurements. The work functions missed our check, on 24 clean faces of ten elements, in films of 1.5 nm or more, against Derry, Kern and Worth's recommended values (as arXiv:1902.07811 quotes them). On average r²SCAN's were 0.28 eV (5.9%) off, PBEsol's 0.20 eV (4.2%) and RPBE's 0.41 eV (8.7%), mostly too low, where our mark was 5%. Their changes between faces were 38 to 43% off, against a mark of 35%, though about 89% had the right sign.", "results": {"r²SCAN": {"ballistic_conductance_along": {"[011]": {"in_quanta_of_2e2_over_h_per_nm_of_width": 7.6, "per_area_of_the_cross_section_per_fOhm_m2": 0.927, "the_bulk's_per_fOhm_m2": 1.26, "over_the_bulk's": 0.738, "over_the_bare_film's": 0.789, "quanta_with_the_chemical_potential_shifted_by_eV": {"-0.2": 5.96, "-0.1": 6.91, "+0.1": 7.66, "+0.2": 8.56}, "conductivity_over_the_bulk's_if_all_states_had_one_lifetime": 0.605}, "[001]": {"in_quanta_of_2e2_over_h_per_nm_of_width": 6.98, "per_area_of_the_cross_section_per_fOhm_m2": 0.852, "the_bulk's_per_fOhm_m2": 1.13, "over_the_bulk's": 0.757, "over_the_bare_film's": 0.794, "quanta_with_the_chemical_potential_shifted_by_eV": {"-0.2": 5.9, "-0.1": 6.62, "+0.1": 6.92, "+0.2": 7.55}, "conductivity_over_the_bulk's_if_all_states_had_one_lifetime": 0.595}}, "density_of_states_at_the_chemical_potential_per_eV_and_atom_of_the_conductor": 0.379, "the_bulk's_density_of_states": 0.409, "mean_of_the_two_faces'_work_functions_eV": 3.71, "adsorption_energy_eV_per_atom": 1.23}, "PBEsol": {"lengths_scaled_by": 0.9933, "ballistic_conductance_along": {"[011]": {"in_quanta_of_2e2_over_h_per_nm_of_width": 7.69, "per_area_of_the_cross_section_per_fOhm_m2": 0.944, "the_bulk's_per_fOhm_m2": 1.27, "over_the_bulk's": 0.744, "over_the_bare_film's": 0.792, "quanta_with_the_chemical_potential_shifted_by_eV": {"-0.2": 5.88, "-0.1": 6.95, "+0.1": 7.72, "+0.2": 8.61}, "conductivity_over_the_bulk's_if_all_states_had_one_lifetime": 0.601}, "[001]": {"in_quanta_of_2e2_over_h_per_nm_of_width": 7.03, "per_area_of_the_cross_section_per_fOhm_m2": 0.864, "the_bulk's_per_fOhm_m2": 1.13, "over_the_bulk's": 0.762, "over_the_bare_film's": 0.796, "quanta_with_the_chemical_potential_shifted_by_eV": {"-0.2": 5.79, "-0.1": 6.64, "+0.1": 6.95, "+0.2": 7.59}, "conductivity_over_the_bulk's_if_all_states_had_one_lifetime": 0.59}}, "density_of_states_at_the_chemical_potential_per_eV_and_atom_of_the_conductor": 0.387, "the_bulk's_density_of_states": 0.404, "mean_of_the_two_faces'_work_functions_eV": 3.82, "adsorption_energy_eV_per_atom": 1.15}, "RPBE": {"lengths_scaled_by": 1.0095, "ballistic_conductance_along": {"[011]": {"in_quanta_of_2e2_over_h_per_nm_of_width": 7.52, "per_area_of_the_cross_section_per_fOhm_m2": 0.909, "the_bulk's_per_fOhm_m2": 1.23, "over_the_bulk's": 0.739, "over_the_bare_film's": 0.784, "quanta_with_the_chemical_potential_shifted_by_eV": {"-0.2": 5.77, "-0.1": 6.76, "+0.1": 7.63, "+0.2": 8.72}, "conductivity_over_the_bulk's_if_all_states_had_one_lifetime": 0.605}, "[001]": {"in_quanta_of_2e2_over_h_per_nm_of_width": 6.9, "per_area_of_the_cross_section_per_fOhm_m2": 0.834, "the_bulk's_per_fOhm_m2": 1.1, "over_the_bulk's": 0.759, "over_the_bare_film's": 0.789, "quanta_with_the_chemical_potential_shifted_by_eV": {"-0.2": 5.71, "-0.1": 6.47, "+0.1": 6.88, "+0.2": 7.66}, "conductivity_over_the_bulk's_if_all_states_had_one_lifetime": 0.595}}, "density_of_states_at_the_chemical_potential_per_eV_and_atom_of_the_conductor": 0.409, "the_bulk's_density_of_states": 0.44, "mean_of_the_two_faces'_work_functions_eV": 3.62, "adsorption_energy_eV_per_atom": 1.52}}, "agreement_on_the_conductance_per_area": {"[011]": {"range_across_methods_as_percent_of_their_mean": 4, "it_is": "below the bulk's in every method"}, "[001]": {"range_across_methods_as_percent_of_their_mean": 4, "it_is": "below the bulk's in every method"}}, "inside_the_film": {"about": "In r²SCAN. The shares of the conductance along [011] weigh each state by its projections on the atoms' spheres, which favour d orbitals.", "layers": 3, "spacings_of_the_top_layers_in_the_bulk_and_here_A": [[2.117, 2.124], [2.117, 2.089]], "the_cover": {"atoms_per_nm2": 5.6, "height_over_the_conductor's_highest_atom_A": 1.01, "bonds_within_1.25_times_its_shortest_A": {"N": [1.4]}, "percent_of_the_conductance": 1.6}, "percent_of_the_conductance_by_layer_from_the_top": [["Ti2N2", 21.5], ["Ti2N2", 40.2], ["Ti2N2", 36.7]]}, "structure_in_r²SCAN": {"repeat_A": [[2.9943, 2.9943, 0.0], [-2.9943, 2.9943, 0.0]], "currents'_directions": {"[011]": [1.0, 0.0, 0.0], "[001]": [0.707, 0.707, 0.0]}, "atoms_A": [["N", 1.456, 1.497, 7.418], ["Ti", -0.03, 0.004, 7.586], ["N", -0.038, -0.006, 9.592], ["Ti", 1.458, 1.497, 9.571], ["N", 1.655, 1.497, 11.82], ["Ti", 0.013, 0.044, 11.664], ["N", 1.457, 4.492, 7.401], ["Ti", -0.03, 2.99, 7.586], ["N", -0.038, 3.001, 9.592], ["Ti", 1.458, 4.492, 9.594], ["N", 1.377, 4.492, 11.698], ["Ti", 0.013, 2.951, 11.664], ["N", 0.686, 1.497, 12.832]]}, "notes_on_the_results": {"doubts": ["In r²SCAN the cover is unstable to its molecules at this coverage."]}, "run_times": ["r²SCAN relaxation of a bulk crystal, in VASP, 2 runs (2 atoms): 19 to 41 s each on 16 vCPUs (AMD EPYC).", "r²SCAN bands of a bulk crystal, in VASP (2 atoms): 343 s on 16 vCPUs (Intel Xeon).", "PBEsol relaxation of a bulk crystal, in VASP, 2 runs (2 atoms): 12 to 13 s each on 16 vCPUs (AMD EPYC, Intel Xeon).", "PBEsol bands of a bulk crystal, in VASP (2 atoms): 87 s on 16 vCPUs (Intel Xeon).", "RPBE relaxation of a bulk crystal, in VASP, 2 runs (2 atoms): 11 to 15 s each on 16 vCPUs (AMD EPYC, Intel Xeon).", "RPBE bands of a bulk crystal, in VASP (2 atoms): 105 s on 16 vCPUs (Intel Xeon).", "PBEsol relaxation of a film, in VASP, 9 runs (6 to 13 atoms): 40 to 1,741 s each on 16 vCPUs (AMD EPYC, Intel Xeon).", "r²SCAN relaxation of a film, in VASP, 2 runs (6 to 13 atoms): 111 to 948 s each on 16 vCPUs (Intel Xeon).", "r²SCAN single point of a film, in VASP, 5 runs (6 to 13 atoms): 104 to 1,096 s each on 16 vCPUs (AMD EPYC, Intel Xeon).", "r²SCAN bands of a film, in VASP, 2 runs (6 to 13 atoms): 1,125 to 4,603 s each on 16 vCPUs (AMD EPYC).", "r²SCAN single point of a bulk crystal, in VASP (2 atoms): 57 s on 16 vCPUs (Intel Xeon).", "PBEsol bands of a film, in VASP, 2 runs (6 to 13 atoms): 553 to 2,282 s each on 16 vCPUs (AMD EPYC, Intel Xeon).", "PBEsol single point of a bulk crystal, in VASP (2 atoms): 21 s on 16 vCPUs (Intel Xeon).", "RPBE bands of a film, in VASP, 2 runs (6 to 13 atoms): 630 to 2,079 s each on 16 vCPUs (AMD EPYC, Intel Xeon).", "RPBE single point of a bulk crystal, in VASP (2 atoms): 18 s on 16 vCPUs (Intel Xeon).", "r²SCAN relaxation of a molecule, in VASP, 2 runs (2 atoms): 21 to 35 s each on 16 vCPUs (AMD EPYC).", "r²SCAN single point of a molecule, in VASP (2 atoms): 20 s on 16 vCPUs (AMD EPYC).", "PBEsol single point of a film, in VASP (6 atoms): 42 s on 16 vCPUs (AMD EPYC).", "PBEsol relaxation of a molecule, in VASP, 2 runs (2 atoms): 8 to 25 s each on 16 vCPUs (AMD EPYC, Intel Xeon).", "PBEsol single point of a molecule, in VASP (2 atoms): 11 s on 16 vCPUs (AMD EPYC).", "RPBE single point of a film, in VASP (6 atoms): 59 s on 16 vCPUs (AMD EPYC).", "RPBE relaxation of a molecule, in VASP, 2 runs (2 atoms): 7 to 18 s each on 16 vCPUs (AMD EPYC, Intel Xeon).", "RPBE single point of a molecule, in VASP (2 atoms): 19 s on 16 vCPUs (AMD EPYC)."]}